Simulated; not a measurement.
{"formula": "KSCN", "space_group": "Pbcm", "property": "Seebeck coefficient against doping and temperature", "of": {"carriers": "holes"}, "method": {"name": "Boltzmann equation at a constant relaxation time, on HSE06's bands with spin–orbit coupling, as our own script fitted them to its levels and r²SCAN's", "program": "The DFT code and BoltzTraP2 26.3.1", "known_error": "In our only tests with gaps over 1 eV in r²SCAN, on three oxides and TiCoSb, whose gaps reach 2.2 eV, it fell short of all 14 measured coefficients, typically by a third."}, "notes": ["BoltzTraP2 interpolated the bands from 160 k-points that symmetry leaves distinct, and misses further points near the edges by about 2 meV.", "Each mass is that of one parabolic band with as many holes and the same conductivity or Seebeck coefficient.", "While one sign of carrier conducts, the coefficient depends on how the relaxation time changes with energy, and not on its length. The second set of values has scattering in proportion to the density of states, which in doped crystals missed measurements by more, nearly always falling short, and sometimes had the wrong sign.", "The highest power factor is sought among the dopings of 10¹⁷ to 10²¹ per cm³ that give the coefficient the carriers' own sign, and leave the Fermi level within 0.5 eV of the gap.", "Doping only moves the Fermi level in the static crystal's bands, which is crude at 10²¹ per cm³. Phonon drag and polarons are left out, and whether the crystal can be so doped or so heated isn't calculated.", "The remaining notes are on the crystal's structure and ground state.", "The gap in r²SCAN is typically 20 to 30% too narrow, by our tests."], "caution": "Some of these results are doubtful; see the notes after them.", "structure": {"cell": {"a": 6.696, "b": 6.665, "c": 7.517}, "sites": [["K", "4c", 0.1967, 0.25, 0], ["C", "4d", 0.2313, 0.7102, 0.25], ["N", "4d", 0.1104, 0.5813, 0.25], ["S", "4d", 0.3975, 0.8887, 0.25]], "relaxed_in": "r²SCAN", "starting_structure": "a calculated one from the Materials Project"}, "values": {"net_doping_per_cm3": [1e+18, 1e+19, 1e+20, 1e+21], "seebeck_coefficient_microvolt_per_K": {"300 K": [627, 429, 236, 76], "600 K": [707, 509, 312, 126], "900 K": [751, 553, 355, 163]}, "seebeck_coefficient_with_scattering_by_density_of_states_microvolt_per_K": {"300 K": [578, 380, 192, 56], "600 K": [665, 467, 271, 92], "900 K": [708, 510, 312, 120]}, "seebeck_coefficient_by_axis_microvolt_per_K": {"a": {"300 K": [627, 429, 236, 74], "600 K": [703, 505, 308, 118], "900 K": [739, 541, 343, 146]}, "b": {"300 K": [628, 430, 237, 78], "600 K": [709, 511, 314, 128], "900 K": [753, 555, 357, 165]}, "c": {"300 K": [618, 420, 224, 41], "600 K": [740, 542, 350, 229], "900 K": [885, 687, 493, 324]}}, "conductivity_over_relaxation_time_1e18_per_ohm_m_s": {"300 K": [0.018, 0.18, 1.8, 16], "600 K": [0.016, 0.16, 1.6, 14], "900 K": [0.013, 0.13, 1.3, 12]}, "conductivity_over_relaxation_time_by_axis_1e18_per_ohm_m_s": {"a": {"300 K": [0.023, 0.23, 2.3, 20], "600 K": [0.021, 0.21, 2.0, 18], "900 K": [0.017, 0.17, 1.6, 14]}, "b": {"300 K": [0.03, 0.3, 2.9, 26], "600 K": [0.027, 0.27, 2.6, 24], "900 K": [0.023, 0.22, 2.2, 20]}, "c": {"300 K": [0.0011, 0.011, 0.11, 0.71], "600 K": [0.00092, 0.0092, 0.091, 0.84], "900 K": [0.0012, 0.012, 0.12, 1.3]}}, "fermi_level_below_the_valence_band_top_eV": {"300 K": [-0.13, -0.07, 0.0, 0.12], "600 K": [-0.31, -0.19, -0.06, 0.1], "900 K": [-0.51, -0.33, -0.15, 0.06]}, "conductivity_mass_in_electron_masses": {"300 K": [1.6, 1.6, 1.6, 1.8], "600 K": [1.8, 1.8, 1.8, 2.0], "900 K": [2.1, 2.1, 2.1, 2.4]}, "seebeck_mass_in_electron_masses": {"300 K": [2.8, 2.8, 2.8, 2.6], "600 K": [2.6, 2.6, 2.6, 2.4], "900 K": [2.5, 2.5, 2.4, 2.3]}, "highest_power_factor_over_relaxation_time_1e10_W_per_m_K2_s": {"300 K": 12, "600 K": 24, "900 K": 32}, "doping_at_that_power_factor_per_cm3": {"300 K": 3e+20, "600 K": 6e+20, "900 K": 8e+20}, "seebeck_coefficient_at_that_power_factor_microvolt_per_K": {"300 K": 148, "600 K": 167, "900 K": 179}, "gap_of_these_bands_eV": 5.25}, "ground_state": {"method": "r²SCAN", "program": "dft", "energy_above_hull_meV_per_atom": 34, "magnetic_order": "none"}, "notes_on_the_results": {"notes": ["The bands are r²SCAN's, corrected by a fit to HSE06's own levels at 50 k-points. Near the edges the fit misses a point that is left out of it by about 7 meV, on average.", "The bands have a gap of 5.25 eV, against a gap of 4.51 eV in r²SCAN with spin–orbit coupling.", "Within 0.3 eV of their top, the valence bands have maxima at Γ (one valley), at the zone-boundary point k = (0, 0, 0.5) (one valley, 0.03 eV lower) and at Γ (one valley, 0.29 eV lower). Here k is in the reciprocal axes of the conventional cell. Valleys with a barrier of under 15 meV between them count as one.", "The values without an axis are for grains of all orientations side by side. It can conduct under 5% as well along c as it does at best, so the coefficient there is of little use."]}, "run_times": {"this_property": ["r²SCAN+SOC single point with band energies, 6 runs (16 atoms, 36 k-points): from 9 s (bands at 30 k-points) to 61 s (bands at 117 k-points) on 16 vCPUs, summing to 2.6 min.", "Gaussian-process model of a hybrid's correction to the bands, 4 runs: 1 to 2 s each on 4 vCPUs (AMD EPYC), summing to 7 s.", "HSE06+SOC single point with band energies, 3 runs (16 atoms, 3×3×3 k-mesh, light settings): from 65 s (bands at 12 k-points) to 3.8 min (bands at 18 k-points) on 16 vCPUs, summing to 7.5 min.", "BoltzTraP2, band interpolation and Boltzmann transport (16 atoms, 16 bands, 160 irreducible k-points): 6 s on 4 vCPUs (AMD EPYC).", "BoltzTraP2, band interpolation and search for valleys (16 atoms, 16 bands, 160 irreducible k-points): 2 s on 4 vCPUs (AMD EPYC).", "Together these used 2.7 vCPU-hours."]}}